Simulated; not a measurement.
{"formula": "Ba2AgZrS5", "space_group": "Cmc2_1", "property": "plasma frequency and Fermi velocity", "method": {"name": "r²SCAN+rVV10", "program": "The DFT code and BoltzTraP2 26.3.1", "known_error": "In our tests on 28 metals, its plasma frequencies missed the measured ones by 13% in the median and were mostly too high, most of all in the magnets Fe and FeSn, at 1.7 and 2.6 times the measured."}, "notes": ["BoltzTraP2 interpolated the bands from 234 irreducible k-points. The sums over the Fermi surface are at 300 K, without spin–orbit coupling. The plasma frequency is Drude's, unscreened. All electrons are taken to have one mean free path λ, which isn't calculated. Correlations that make electrons heavier are left out."], "values": {"plasma_frequency_eV": 1.42, "rms_fermi_velocity_1e5_m_per_s": 2.5, "resistivity_times_mean_free_path_1e-16_ohm_m2": 63.3, "lowest_plasma_frequency_eV": 0.32, "highest_plasma_frequency_eV": 2.08, "resistivity_times_mean_free_path_along_best_axis_1e-16_ohm_m2": 31.1, "resistivity_times_mean_free_path_along_worst_axis_1e-16_ohm_m2": null}, "structure": {"cell": {"a": 3.936, "b": 18.018, "c": 12.677}, "sites": [["Ag", "4a", 0, 0.0383, 0], ["Ba", "4a", 0, 0.3702, 0.1387], ["Ba", "4a", 0, 0.3844, 0.7583], ["Zr", "4a", 0, 0.2917, 0.4394], ["S", "4a", 0, 0.0033, 0.6785], ["S", "4a", 0, 0.1544, 0.4453], ["S", "4a", 0, 0.1963, 0.0762], ["S", "4a", 0, 0.2104, 0.8042], ["S", "4a", 0, 0.4386, 0.396]], "relaxed_in": "r²SCAN+rVV10", "starting_structure": "a calculated one from the Alexandria database"}, "ground_state": {"method": "r²SCAN+rVV10", "program": "dft", "energy_above_hull_meV_per_atom": 87, "magnetic_order": "none"}, "notes_on_the_results": {"notes": ["The plasma frequency is 2.08 eV along a, 1.29 along c and 0.32 along b, with a root mean square of 1.42. On their own k-mesh, these sums have 0.31 states per eV and atom at the Fermi level.", "The resistivity times λ is 31.1 × 10⁻¹⁶ Ω m² along a, 70.0 along c and 1100 along b, with a harmonic mean of 63.3. A product of over 999 isn't given as a value, since it is only rough, and the k-mesh's noise can make it far too low."]}, "run_times": {"this_property": ["r²SCAN+rVV10 single point with band energies, 5 runs (18 atoms, 120 k-points): from 20 s (bands at 48 k-points) to 53 s (bands at 320 k-points) on 16 vCPUs (AMD EPYC), summing to 3.0 min.", "BoltzTraP2, band interpolation and Boltzmann transport, 3 runs (18 atoms, 5 bands): from 2 s (48 irreducible k-points) to 2 s (234 irreducible k-points) on 4 vCPUs (Intel Xeon), summing to 6 s.", "Together these used 49 vCPU-minutes."]}}